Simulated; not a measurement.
{"formula": "YRh2Zn10", "space_group": "Fmmm", "property": "orbital make-up of the electronic states", "method": {"name": "r²SCAN, with Löwdin's projections of the states", "program": "our DFT code", "known_error": "In our tests on 61 crystals, our DFT code and VASP agreed within 0.05 eV on a centre and 1 point on a share nine times in ten, but another choice of orbitals often changes a share by 10 to 60% of itself, and typically moves a centre by 0.1 eV, or by 0.3 for an early metal's d and 0.7 for a metal's p."}, "notes": ["Our DFT code projects the states on free atoms' orbitals, made orthogonal by Löwdin's method, and our own script averages over energy, so counts and shares are approximate.", "A shell's centre is the mean energy of the middle 80% of its filled states, over all its element's atoms, and its marks are the means around their 10% and 90% points. Its count includes its share of the bonds, so a formally empty shell has one too.", "In our tests against measurement (in arXiv:1505.05245 and arXiv:2007.11150), r²SCAN put the d states of Zn and Cd 1.6 to 3.2 eV too high.", "Energies are from the Fermi level, and states are counted down to −12 eV, or −17 for Y 4d and Zn 3d. A shell may have gaps between its marks, so its centre is a mean and needn't be a level. Weight in a distant band can pull a mark far out, and the centre too.", "Densities of states are of both spins, and are converged to about 5%, except beside narrow peaks and in dips. Those at the Fermi level are averaged over about 0.1 eV, so beside a steep edge they take in its tail.", "The d shell of Y is wide enough to take in part of the neighbours' states, so its weight in the filled states and at the Fermi level can be too high."], "caution": "Some of these results are doubtful; see the notes after them.", "structure": {"cell": {"a": 5.369, "b": 12.264, "c": 12.169}, "sites": [["Y", "4a", 0, 0, 0], ["Rh", "8d", 0.25, 0, 0.25], ["Zn", "8e", 0.25, 0.25, 0], ["Zn", "16m", 0, 0.1087, 0.3905], ["Zn", "16m", 0, 0.1691, 0.1792]], "relaxed_in": "r²SCAN", "starting_structure": "a calculated one from the Alexandria database"}, "values": {"filled_shells": {"Y 4d": {"electrons_per_atom": 2.7, "centre_eV": -2.38, "lower_mark_eV": -6.6, "upper_mark_eV": -0.3}, "Rh 4d": {"electrons_per_atom": 8.7, "centre_eV": -2.45, "lower_mark_eV": -4.8, "upper_mark_eV": -0.7}, "Zn 3d": {"electrons_per_atom": 10.0, "centre_eV": -7.56, "lower_mark_eV": -8.2, "upper_mark_eV": -7.0}}, "states_at_the_fermi_level_per_eV_per_atom": 0.43, "mean_states_per_eV_per_atom_in_ranges_from_the_fermi_level": {"−1.5 to 0 eV": 0.48, "−0.3 to 0 eV": 0.4, "0 to 0.3 eV": 0.43, "0 to 1.5 eV": 0.35}, "shares_at_the_fermi_level_percent": {"Rh 4d": 22, "Y 4d": 21, "Zn 3d": 2, "the rest": 55}, "states_at_the_fermi_level_per_eV_per_atom_of_its_element": {"Y 4d": 1.15, "Rh 4d": 0.61, "Zn 3d": 0.011}}, "ground_state": {"method": "r²SCAN", "program": "our DFT code", "energy_above_hull_meV_per_atom": 96, "magnetic_order": "none"}, "notes_on_the_results": {"notes": ["Within 1.5 eV of the Fermi level the density of states, per eV and atom and averaged over about 0.1 eV, is highest (0.68) at −0.55 eV. Within 1.5 eV of the Fermi level it is lowest (0.27) at the upper end of that range.", "The rest of the states lies in shells that aren't named, such as most elements' outer s, or in no orbital, as between the atoms. At the Fermi level it is so large that the named shells are a poor description. Most metals' empty p shells aren't projected on, so their neighbours' counts and shares take in part of that weight."]}, "run_times": {"this_property": ["Our DFT code, r²SCAN single point with density of states (13 atoms, 8×8×8 k-mesh, 15×15×15 k-mesh for the density of states): 1.7 min on 16 vCPUs (Intel Xeon)."]}}